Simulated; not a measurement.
{"formula": "BaAgP", "space_group": "P6_3/mmc", "property": "surface energy and band edges", "of": {"face": "(1 0 -1 2)", "termination": "AgP, with 2 Ba at 0.49 Å beneath it as cut"}, "method": {"name": "r²SCAN+rVV10 on a slab, with HSE06 for the band edges that are marked so", "program": "dft", "known_error": "In our tests on ten faces, ionisation energies were on average 0.4 eV off in HSE06 and 0.8 in r²SCAN, and up to 1.1 and 1.7 too low (MgO), and seven faces' affinities 0.3 and 0.4 eV off on average, and up to 0.9 and 1.2; the surface energy is untested."}, "notes": ["The slab is bare and stoichiometric. A learned potential (PET-OMat) chose its cut and starting positions, from which r²SCAN+rVV10 relaxed it, with its middle held. A reconstruction may have been missed."], "caution": "Some of these results are doubtful; see the notes after them.", "values": {"surface_energy_J_per_m2": 0.81, "ionisation_energy_eV": 2.89, "electron_affinity_eV": 2.5, "ionisation_energy_hse06_eV": 2.98, "electron_affinity_hse06_eV": 2.24, "gap_at_face_eV": 0.39, "tensile_surface_stress_averaged_over_directions_N_per_m": 0.2, "outer_atoms_move_out_from_slab_middle_A": {"P": -0.27, "Ag": -0.2}}, "structure": {"cell": {"a": 4.482, "c": 8.865}, "sites": [["Ba", "2a", 0, 0, 0], ["Ag", "2c", "1/3", "2/3", 0.25], ["P", "2d", "1/3", "2/3", 0.75]], "relaxed_in": "r²SCAN+rVV10", "starting_structure": "a measured one from the Crystallography Open Database", "slab": {"atoms": 42, "thickness_A": 20.4, "surface_cell": {"a": 4.48, "b": 11.78, "gamma": 90.0}}}, "ground_state": {"method": "r²SCAN+rVV10", "program": "dft", "energy_above_hull_meV_per_atom": 0, "magnetic_order": "none"}, "notes_on_the_results": {"notes": ["Those differ slightly, which adds to the error of any difference between the runs, and can by itself fail a check.", "The cut breaks 11.4 Ba–P (3.41 Å) and 3.8 Ag–P (2.59 Å) bonds per nm², besides 11.4 Ba–Ag (3.41 Å) contacts, for the two new faces together.", "The remaining notes are on the crystal's structure and ground state.", "In r²SCAN+rVV10, a gap as narrow as this crystal's is often half the real one, or less."]}, "run_times": {"this_property": ["The learned potential PET-OMat, first guess at the structure, which DFT may not use (6 atoms): 7 s on 4 vCPUs (Intel Xeon).", "The learned potential PET-OMat, screening and relaxations of candidate slabs, 3 runs (at most 128 atoms): from 19 s (1 face) to 4.2 min (13 faces) on 16 vCPUs (AMD EPYC), summing to 5.2 min.", "r²SCAN+rVV10 relaxation in a fixed cell, 7 runs (cell with vacuum): from 15 s (24 atoms, 15 k-points, 5 steps) to 2.4 min (72 atoms, 9 k-points, 4 steps) on 16 vCPUs, summing to 6.4 min.", "r²SCAN+rVV10 single point, 7 runs: from 15 s (48 atoms, 4 k-points, cell with vacuum) to 83 s (72 atoms, 12 k-points, cell with vacuum) on 16 vCPUs (Intel Xeon), summing to 4.0 min.", "r²SCAN+rVV10 single point, 2 runs: 21 s (6 atoms, 252 k-points) and 29 s (12 atoms, 120 k-points) on 4 vCPUs (Intel Xeon).", "r²SCAN+rVV10 single point with band energies, 2 runs (cell with vacuum): 95 s (42 atoms, 21 k-points, bands at 21 k-points) and 2.1 min (72 atoms, 12 k-points, bands at 17 k-points) on 16 vCPUs (Intel Xeon).", "r²SCAN+rVV10 single point with band energies, 2 runs (6 atoms, bands at 1 k-point): 5 s (108 k-points) and 6 s (196 k-points) on 4 vCPUs (Intel Xeon).", "HSE06 single point, 3 runs: from 10 s (6 atoms, 108 k-points) to 2.7 min (48 atoms, 4 k-points, cell with vacuum) on 16 vCPUs (Intel Xeon), summing to 5.4 min.", "r²SCAN+rVV10 single point, 3 runs (cell with vacuum): from 31 s (24 atoms, 15 k-points) to 3.3 min (36 atoms, 91 k-points) on 16 vCPUs (Intel Xeon), summing to 5.4 min.", "HSE06 single point (24 atoms, 15 k-points, cell with vacuum): 11 min on 16 vCPUs (Intel Xeon).", "Together these used 11 vCPU-hours.", "These runs were for 3 cuts of its faces together."]}}